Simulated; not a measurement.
{"step": "HBr* → Br* + H*", "face": "Mo(321)", "about": "Part of a network of reactions for the thermal atomic layer deposition of Mo on itself. The slab was cut from the crystal at rev-vdW-DF2's lattice (a = 3.149 Å), and is 8.2 Å thick, with its lowest 45% of atoms held. It has narrow (110) terraces, between close-packed steps. In rev-vdW-DF2's tests of this slab with Cl, CO and an adatom, a finer k-mesh than the energies' moved an energy of adsorption by up to 0.02 eV (0.9%), a wider cell (where the site was the same) by 0.010 eV (0.5%), and more held layers by 0.007 eV (0.4%), where the percentages are of those energies' mean size.", "method": "Plane-wave PAW DFT in our DFT code. rev-vdW-DF2 made the structures and vibrations, from starts that learned potentials proposed, and r²SCAN+rVV10, optB88-vdW and RPBE are single points on those structures. optB88-vdW is close kin to rev-vdW-DF2, so their agreement shows little, and RPBE has no dispersion, so it binds large fragments too weakly. A star marks what is adsorbed. Each fragment is alone in its cell on a clean face, where a film that grows is crowded and rough. Energies are electronic, with no zero-point energy unless they say so. The slab is Mo66, with its lowest 30 atoms held, in a cell of 1.11 nm² by 25 Å, with a dipole correction. Its k-mesh is 2×2 shifted for structures and 3×3 for energies, which are extrapolated from a Gaussian smearing of 0.2 eV. Each energy had a search for lower electronic states. rev-vdW-DF2's also tested for a magnet, and the other methods have spin only where it found one. Wavenumbers are with the slab held still, so by the reduced mass the stretch of a bond to one of its atoms is too low, by up to about half where that atom is much the lighter. Reactants and products are each at their lowest found, and apart, from runs that aren't among those timed here. Free molecules and solids were relaxed in rev-vdW-DF2 too, in cells and meshes of their own, and each method has one cutoff for them and the slab. Atoms count as bonded within 1.22 times the sum of their covalent radii plus 0.1 Å, and hollows of different stacking aren't told apart.", "search": "The learned potential PET-MAD began 18 scans and 40 guesses with the bonds half made, and refined the lowest, which it also tried at 24 other places. Another learned potential climbed from 32 copies of the lowest tops. DFT tried 4 of the lowest paths, and a lower one may exist. Moves between sites and conformers are taken to be faster than the step. One calculator jumped between all these structures, which is the likely cause of any warning on its trajectory's energy.", "known_errors": ["Against 15 barriers of small molecules on Ru, Rh, Ir and NiAl, derived from measurements (three are those of functionals that match molecular beams, one of them RPBE), the mean absolute error was 0.41 eV (46% of the mean size) in rev-vdW-DF2, 0.50 (55%) in r²SCAN+rVV10, 0.35 (39%) in optB88-vdW and 0.16 (18%) in RPBE. On average rev-vdW-DF2 put the 7 from the gas 0.56 eV (77%) too low, the 5 splittings on the surface 0.29 eV (31%) too low and the 3 recombinations 0.28 eV (22%) too high. In rev-vdW-DF2, 29 differences between them of over 0.2 eV (0.87 on average) were 58% off, and 86% had the right sign. So rev-vdW-DF2 missed our pass mark (0.2 eV and 25%, with differences under 50% off and 85% right in sign). RPBE met it. Trends between faces are barely tested. No measured case had a halogen, a precursor or a large ligand, or was on Mo or a silicide.", "A random 162 steps were searched again on PET-MAD alone, about three times as hard and from another seed. In rev-vdW-DF2 its top was over 0.1 eV lower (about 14% of a typical barrier) in 24, and that much higher in 11. Only 10 of the lower ones were converged saddles that lead to the products, and those were at most 0.5 eV lower.", "As a test of the program alone, VASP made r²SCAN+rVV10 single points on the same structures for 1099 steps of smaller fragments without spin. Its barriers differed from our DFT code's by a mean 0.004 eV (0.6% of their mean size), and by at most 0.03."], "outcome": "The top is a saddle that was converged on DFT's forces, with a negative curvature along its mode. DFT relaxations from its two sides gave the structures before and after it. Those could stop at 0.05 eV/Å, so either may be a shelf and no true minimum. The saddle's mode hardly changes the reacting Br–H distance, so it's mainly another motion, such as a turn, a slide or an approach to the slab.", "top_above_the_reactants_eV": {"rev-vdW-DF2": 0.11, "r²SCAN+rVV10": 0.08, "optB88-vdW": 0.11, "RPBE": 0.08, "range": "0.03 eV, of values near zero (0.03 eV without RPBE)"}, "top_above_the_free_molecule_eV": {"rev-vdW-DF2": -0.49, "r²SCAN+rVV10": -0.61, "optB88-vdW": -0.49, "RPBE": -0.04, "range": "0.57 eV, 140% of their mean size (0.12 eV without RPBE)", "signs": "agree"}, "reaction_energy_eV": {"rev-vdW-DF2": -2.73, "r²SCAN+rVV10": -2.99, "optB88-vdW": -2.77, "RPBE": -2.77, "range": "0.26 eV, 9% of their mean size (0.26 eV without RPBE)", "signs": "agree"}, "rates": {"about": "By transition-state theory, at kT/h over the highest in free energy of the top and the two sides, with no tunnelling, diffusion or count of equivalent paths. Where two fragments meet, a constant is per site, and is to be multiplied by both coverages. The adsorbate's atoms vibrate harmonically on a rigid slab, with imaginary modes and those under 50 cm⁻¹ raised to that, which understates the entropy of what is loosely bound.", "°C": [200, 300, 400], "forward": {"rev-vdW-DF2_zero_point_change_to_the_top_eV": -0.02, "rev-vdW-DF2_prefactor_over_the_top_at_300_°C_per_s": "1.8e+13", "log10_rate_constant_per_s": {"rev-vdW-DF2": [12.2, 12.5, 12.6], "r²SCAN+rVV10": [12.5, 12.7, 12.8], "optB88-vdW": [12.3, 12.5, 12.6], "RPBE": [12.6, 12.7, 12.9], "range": [0.4, 0.2, 0.3], "range_without_RPBE": [0.3, 0.2, 0.2]}}, "backward": {"rev-vdW-DF2_zero_point_change_to_the_top_eV": -0.04, "rev-vdW-DF2_prefactor_over_the_top_at_300_°C_per_s": "6.0e+13", "log10_rate_constant_per_s": {"rev-vdW-DF2": [-16.2, -10.9, -7.1], "r²SCAN+rVV10": [-18.7, -12.9, -8.9], "optB88-vdW": [-16.6, -11.2, -7.4], "RPBE": [-16.3, -11.0, -7.2], "range": [2.5, 2.0, 1.8], "range_without_RPBE": [2.5, 2.0, 1.8]}}, "from_the_gas": {"about": "Of an ideal gas that is trapped at every collision, and then either leaves or takes this step, on 15 sites a nm².", "collisions_per_site_and_s_at_10_Pa": [9000.0, 8200.0, 7500.0], "log10_chance_per_collision": {"rev-vdW-DF2": [0.0, 0.0, 0.0], "r²SCAN+rVV10": [0.0, 0.0, 0.0], "optB88-vdW": [0.0, 0.0, 0.0], "RPBE": [-1.4, -1.3, -1.3], "range": [1.4, 1.3, 1.3], "range_without_RPBE": [0.0, 0.0, 0.0]}}}, "in_rev-vdW-DF2": {"apart": {"HBr*": "Br to 2 Mo", "Br*": "Br to 2 Mo", "H*": "H to 2 Mo"}, "along_the_path": {"before": {"eV_against_the_top_on_the_structures_mesh": -0.11, "parting_Br1–H2_Å": 1.5, "bonded": "Br to 2 Mo"}, "top": {"eV_against_the_top_on_the_structures_mesh": 0.0, "parting_Br1–H2_Å": 1.46, "bonded": "Br to 2 Mo"}, "after": {"eV_against_the_top_on_the_structures_mesh": -2.65, "parting_Br1–H2_Å": 3.32, "bonded": "Br to 2 Mo; H to 2 Mo"}}, "at_the_top": {"bonds_to_the_slab_Å": {"Br1–Mo(s)": [2.81, 2.96]}, "own_bonds_Å": {"Br1–H2": 1.46}, "bader_charge_e": 0.0, "bader_charges_e": {"Br1": -0.16, "H2": 0.16}, "work_function_eV": {"clean": 4.45, "with_it": 3.92}, "d_band_centre_of_the_bonded_atoms_when_clean_eV": -0.15, "largest_move_of_a_slab_atom_Å": 0.06, "wavenumbers_cm-1": "309i 24 42 78 184 2146", "structure_Å": "Br1 0.00 0.00 2.54; H2 -0.90 -1.16 2.49; Mo(s) -1.09 1.09 0.01; Mo(s) 0.94 -0.86 0.03"}}, "notes": ["No barrier was sought between the gas and its adsorbed state."], "run_times": ["a search for a fragment's poses with the learned potential PET-MAD (68 atoms): 85 s on 16 vCPUs (AMD EPYC).", "a search for a step's saddles with the learned potential PET-MAD (68 atoms): 342 s on 16 vCPUs (AMD EPYC).", "rev-vdW-DF2 search for a saddle and its ends in our DFT code, with the learned potential PET-MAD choosing the steps, 2 runs (68 atoms): 429 to 1,944 s each on 16 vCPUs (AMD EPYC).", "rev-vdW-DF2 relaxation of a slab in our DFT code (66 atoms): 29 s on 16 vCPUs (AMD EPYC).", "rev-vdW-DF2 single point on a slab in our DFT code, with a search for lower electronic states, 3 runs (66 to 68 atoms): 16 to 300 s each on 16 vCPUs (AMD EPYC).", "r²SCAN+rVV10 single point on a slab in our DFT code, with a search for lower electronic states, 2 runs (66 to 68 atoms): 117 to 526 s each on 16 vCPUs (AMD EPYC, Intel Xeon).", "optB88-vdW single point on a slab in our DFT code, with a search for lower electronic states, 2 runs (66 to 68 atoms): 36 to 127 s each on 16 vCPUs (AMD EPYC, Intel Xeon).", "RPBE single point on a slab in our DFT code, with a search for lower electronic states, 2 runs (66 to 68 atoms): 34 to 145 s each on 16 vCPUs (AMD EPYC, Intel Xeon).", "searches for saddles and their ends with a learned potential, and not DFT (68 atoms): 20 s on one shared H100.", "rev-vdW-DF2 force constants of an adsorbate by finite differences in our DFT code (68 atoms): 167 s on 16 vCPUs (AMD EPYC)."]}